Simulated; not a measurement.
{"material": "amorphous Al₂Ti₂O₇ on SiGe₃", "family": "amorphous insulators on silicon, germanium and other cubic channels", "design": {"channel": "SiGe3", "host": "Al", "guest": "Ti", "share": 0.5, "nitrogen": 0}, "what": "one periodic stack of amorphous Al₂Ti₂O₇ and SiGe₃(001), with two interfaces", "formula": "Al24Ti24Ge64O100Si24", "method": "A stack is periodic, with two abrupt interfaces on SiGe₃(001), and has no native oxide, interlayer, hydrogen or fixed charge. The insulator has just enough extra anions to take the electrons of the faces' cut bonds. The channel is an unstrained, ordered cell of eight atoms, and not a random alloy. The insulator was melted and quenched between the faces by the learned potential PET-MAD, with every mass set to 25 u, under restraints that keep the channel whole, its back bonds free of anions, the anions apart and the film unpolarised. Then r²SCAN relaxed it for up to about eight steps at one k-point, with the channel's inner planes held, and lined up the two sides by the potentials at their atoms. The insulator's edges are medians over 6 cells of the glass alone, which PET-MAD quenched and r²SCAN relaxed. They are from PBE0 with 1/ε∞ of exact exchange, in one snapshot of PET-MAD's zero-point and 300 K vibrations. The channel's edges are HSE06's at r²SCAN's lattice, with the valence edge raised as spin–orbit coupling raises r²SCAN's. The code is our DFT code, but for the channel's lattice and spin–orbit shift and the glass's ε∞, which are VASP's.", "check_against_measurements": {"summary": "This method failed its check, against internal photoemission from one group on 12 channels and photoemission from seven groups on silicon. Between channels, a change in the insulator's conduction edge over the channel's valence edge was 0.68 eV off (root mean square), where 0.5 was allowed and predicting no change gives 0.70. A change of insulator was 0.69 eV off for electrons, against 0.64, and 0.87 for holes, against 0.92. Without silica, both were about twice as far off as predicting no change. Against internal photoemission, the conduction edges of insulators other than silica lay 0.5 eV too low on silicon, on average, and 0.5 eV too high on germanium. Barriers for holes were 0.7 eV too high on average, and Al₂O₃'s and HfO₂'s on silicon 0.9 to 2.3 eV too high. Nine of the alloy channels weren't compared, SiGe among them. The channel's gap, which the barrier for electrons subtracts, is unchecked, as are the density, the permittivity and the bonds.", "properties": {}}, "caveats": ["The potential feels no long-range field, and it sets where the ions near the interface end up, and so the interface's dipole. Melting eight pairs again in r²SCAN moved their mean barriers by up to 0.7 eV, and the standard errors leave that out.", "A stack has a gap if r²SCAN gives it over 0.3 eV at its one k-point. The others are averaged in, and the mean is unsound if they are the majority.", "By our own rule, a cell is partly crystallised if its cations' strongest Bragg peak is over half a perfect crystal's. Glassy ones have 0.15 to 0.4 of it, and some lie between.", "The hybrid's gaps of these glasses can miss those of real films by about 2 eV either way. Silica's is 9.9 eV against a measured 8.9 (Afanas'ev and Stesmans, 2000)."], "this_stack": {"electron_barrier_ev": 1.321, "hole_barrier_ev": 3.432, "r2scan_gap_at_one_k_point_ev": 1.087}, "mean_of_all_stacks": {"electron_barrier_ev": 1.042, "hole_barrier_ev": 3.712, "percent_with_a_gap": 100.0}, "partly_crystallised": false, "strongest_bragg_peak_of_the_cations": 0.253, "mean_atom_of_the_channel_faces": {"bonds_to_insulator_anions": 2.0, "bonds_to_insulator_cations": 0.0, "bonds_along_the_face": 0.0, "share_with_under_four_bonds": 0.0}, "largest_force_left_ev_angstrom": 0.124, "quench_ps": 13.8, "structure_from_learned_potential": {"lattice_angstrom": [[11.229, 0.0, 0.0], [0.0, 11.229, 0.0], [0.0, 0.0, 30.844]], "sites_fractional": [["Ge", 0.0178, 0.0182, 0.4568], ["Ge", 0.2171, 0.2334, 0.4476], ["Ge", 0.0139, 0.5158, 0.4551], ["Ge", 0.2236, 0.7372, 0.4544], ["Ge", 0.5148, 0.0051, 0.4513], ["Ge", 0.738, 0.2008, 0.4658], ["Ge", 0.5265, 0.5141, 0.4594], ["Ge", 0.7203, 0.734, 0.4482], ["Ge", 0.3704, 0.1209, 0.4094], ["Ge", 0.3745, 0.6177, 0.4133], ["Ge", 0.8694, 0.1154, 0.4102], ["Ge", 0.8712, 0.6204, 0.4091], ["Si", 0.1122, 0.3758, 0.4057], ["Si", 0.1223, 0.8782, 0.4092], ["Si", 0.6369, 0.3651, 0.4173], ["Si", 0.6211, 0.8758, 0.4032], ["Si", 0.2485, 0.997, 0.3645], ["Si", 0.2472, 0.4969, 0.3657], ["Si", 0.7496, 0.9963, 0.363], ["Si", 0.747, 0.4917, 0.3667], ["Ge", 0.991, 0.2469, 0.3639], ["Ge", 0.9971, 0.7509, 0.365], ["Ge", 0.5027, 0.253, 0.3678], ["Ge", 0.4935, 0.7459, 0.3642], ["Ge", 0.1264, 0.1236, 0.3186], ["Ge", 0.3736, 0.3764, 0.3186], ["Ge", 0.1264, 0.6236, 0.3186], ["Ge", 0.3736, 0.8764, 0.3186], ["Ge", 0.6264, 0.1236, 0.3186], ["Ge", 0.8736, 0.3764, 0.3186], ["Ge", 0.6264, 0.6236, 0.3186], ["Ge", 0.8736, 0.8764, 0.3186], ["Ge", 0.0014, 0.9986, 0.272], ["Ge", 0.2486, 0.2514, 0.272], ["Ge", 0.0014, 0.4986, 0.272], ["Ge", 0.2486, 0.7514, 0.272], ["Ge", 0.5014, 0.9986, 0.272], ["Ge", 0.7486, 0.2514, 0.272], ["Ge", 0.5014, 0.4986, 0.272], ["Ge", 0.7486, 0.7514, 0.272], ["Ge", 0.3736, 0.1236, 0.2265], ["Ge", 0.3736, 0.6236, 0.2265], ["Ge", 0.8736, 0.1236, 0.2265], ["Ge", 0.8736, 0.6236, 0.2265], ["Si", 0.1264, 0.3764, 0.2265], ["Si", 0.1264, 0.8764, 0.2265], ["Si", 0.6264, 0.3764, 0.2265], ["Si", 0.6264, 0.8764, 0.2265], ["Si", 0.2486, 0.9986, 0.182], ["Si", 0.2486, 0.4986, 0.182], ["Si", 0.7486, 0.9986, 0.182], ["Si", 0.7486, 0.4986, 0.182], ["Ge", 0.0014, 0.2514, 0.182], ["Ge", 0.0014, 0.7514, 0.182], ["Ge", 0.5014, 0.2514, 0.182], ["Ge", 0.5014, 0.7514, 0.182], ["Ge", 0.1264, 0.1236, 0.1365], ["Ge", 0.3736, 0.3764, 0.1365], ["Ge", 0.1264, 0.6236, 0.1365], ["Ge", 0.3736, 0.8764, 0.1365], ["Ge", 0.6264, 0.1236, 0.1365], ["Ge", 0.8736, 0.3764, 0.1365], ["Ge", 0.6264, 0.6236, 0.1365], ["Ge", 0.8736, 0.8764, 0.1365], ["Ge", 0.0011, 0.9994, 0.0895], ["Ge", 0.2558, 0.252, 0.0897], ["Ge", 0.0034, 0.4937, 0.0915], ["Ge", 0.2564, 0.7532, 0.0888], ["Ge", 0.5064, 0.9949, 0.0876], ["Ge", 0.7505, 0.2529, 0.0902], ["Ge", 0.4969, 0.5024, 0.0876], ["Ge", 0.7518, 0.7524, 0.0878], ["Ge", 0.3771, 0.1215, 0.0439], ["Ge", 0.3767, 0.633, 0.0381], ["Ge", 0.8796, 0.132, 0.0448], ["Ge", 0.8754, 0.6109, 0.0464], ["Si", 0.1408, 0.3887, 0.0466], ["Si", 0.1396, 0.8873, 0.0458], ["Si", 0.6284, 0.3769, 0.0454], ["Si", 0.6458, 0.8899, 0.039], ["Si", 0.2304, 0.0344, 0.9975], ["Si", 0.2192, 0.5359, 0.9969], ["Si", 0.7475, 0.0447, 0.9933], ["Si", 0.7304, 0.512, 0.0003], ["Ge", 0.0281, 0.2491, 0.0052], ["Ge", 0.0192, 0.7386, 0.0125], ["Ge", 0.5236, 0.2328, 0.0009], ["Ge", 0.5379, 0.7437, 0.9954], ["O", 0.0916, 0.4227, 0.7353], ["O", 0.3588, 0.5864, 0.6236], ["Al", 0.8829, 0.6754, 0.88], ["Ti", 0.3916, 0.9121, 0.6316], ["Al", 0.0021, 0.5572, 0.5545], ["O", 0.4742, 0.0723, 0.627], ["O", 0.6918, 0.484, 0.6616], ["Al", 0.3739, 0.3528, 0.5241], ["O", 0.0596, 0.2907, 0.6576], ["Al", 0.182, 0.3564, 0.6913], ["O", 0.0741, 0.9513, 0.9144], ["O", 0.0618, 0.7069, 0.6548], ["O", 0.613, 0.574, 0.586], ["Ti", 0.8606, 0.8392, 0.5387], ["O", 0.2464, 0.8787, 0.862], ["O", 0.8988, 0.8292, 0.89], ["O", 0.9404, 0.5044, 0.6787], ["O", 0.0947, 0.4907, 0.821], ["Al", 0.3665, 0.5701, 0.6817], ["O", 0.2644, 0.2132, 0.6174], ["Al", 0.9346, 0.9134, 0.9359], ["O", 0.6347, 0.1743, 0.8639], ["Al", 0.3449, 0.7706, 0.8368], ["O", 0.8251, 0.979, 0.5764], ["Al", 0.5313, 0.1264, 0.8238], ["O", 0.4585, 0.2944, 0.9546], ["O", 0.6716, 0.9534, 0.8925], ["O", 0.752, 0.4564, 0.9502], ["O", 0.4255, 0.6932, 0.5423], ["O", 0.2691, 0.4722, 0.9542], ["Ti", 0.7407, 0.6111, 0.6169], ["Ti", 0.5672, 0.0803, 0.6759], ["O", 0.2602, 0.6586, 0.7126], ["O", 0.8258, 0.2629, 0.8896], ["O", 0.5361, 0.9973, 0.7896], ["O", 0.4325, 0.22, 0.5445], ["O", 0.9263, 0.9032, 0.6572], ["O", 0.824, 0.3171, 0.6196], ["Al", 0.5456, 0.8385, 0.7949], ["O", 0.5449, 0.3081, 0.6218], ["Al", 0.1283, 0.7695, 0.5531], ["O", 0.4884, 0.8172, 0.8528], ["O", 0.2302, 0.8057, 0.5093], ["O", 0.1291, 0.1335, 0.9868], ["Ti", 0.8939, 0.0079, 0.7825], ["O", 0.8429, 0.0619, 0.838], ["O", 0.0678, 0.4277, 0.5854], ["Al", 0.4262, 0.0449, 0.7504], ["O", 0.3496, 0.9131, 0.5767], ["O", 0.9603, 0.4851, 0.5062], ["Ti", 0.7951, 0.8865, 0.6304], ["O", 0.6787, 0.2064, 0.6839], ["O", 0.8712, 0.8384, 0.7617], ["O", 0.9138, 0.5075, 0.8902], ["Ti", 0.769, 0.7203, 0.7789], ["Al", 0.9416, 0.4966, 0.8337], ["O", 0.1047, 0.8745, 0.5938], ["O", 0.3926, 0.7932, 0.7808], ["O", 0.5544, 0.404, 0.7357], ["O", 0.0194, 0.8978, 0.8133], ["O", 0.1198, 0.1299, 0.4744], ["Ti", 0.6183, 0.8055, 0.8892], ["O", 0.7847, 0.0746, 0.7495], ["O", 0.2717, 0.3354, 0.4846], ["O", 0.1276, 0.6203, 0.4688], ["O", 0.8307, 0.3351, 0.7253], ["O", 0.656, 0.2408, 0.7895], ["Al", 0.2591, 0.8006, 0.7466], ["O", 0.6706, 0.4378, 0.8599], ["O", 0.8182, 0.1959, 0.5145], ["Al", 0.0282, 0.7842, 0.7681], ["O", 0.1703, 0.732, 0.7932], ["O", 0.7254, 0.6669, 0.8983], ["Ti", 0.9014, 0.4709, 0.7344], ["Ti", 0.2938, 0.2214, 0.8412], ["O", 0.6418, 0.6219, 0.9914], ["Al", 0.6585, 0.5264, 0.9066], ["Al", 0.167, 0.6226, 0.8362], ["Ti", 0.7382, 0.3137, 0.8363], ["O", 0.678, 0.9548, 0.6646], ["O", 0.6252, 0.6302, 0.4741], ["O", 0.0216, 0.0829, 0.7584], ["Al", 0.7325, 0.2189, 0.7391], ["O", 0.9943, 0.6358, 0.7452], ["O", 0.3427, 0.4093, 0.6939], ["Ti", 0.2888, 0.0157, 0.8956], ["O", 0.0581, 0.6886, 0.8711], ["Al", 0.8775, 0.3804, 0.9229], ["Ti", 0.1115, 0.165, 0.6243], ["Ti", 0.5879, 0.7965, 0.687], ["Ti", 0.7605, 0.0913, 0.8858], ["O", 0.8707, 0.6376, 0.8224], ["Al", 0.1667, 0.389, 0.7846], ["O", 0.308, 0.6314, 0.8552], ["O", 0.5124, 0.6276, 0.6974], ["O", 0.6164, 0.1037, 0.4772], ["O", 0.6838, 0.7857, 0.8228], ["O", 0.4534, 0.9088, 0.4888], ["Ti", 0.9529, 0.4043, 0.6282], ["O", 0.6407, 0.1357, 0.9794], ["O", 0.3208, 0.4087, 0.7782], ["O", 0.112, 0.8504, 0.7252], ["O", 0.3298, 0.4297, 0.5712], ["O", 0.7668, 0.8166, 0.494], ["O", 0.9562, 0.9787, 0.5092], ["Ti", 0.4536, 0.5668, 0.5728], ["O", 0.5381, 0.7889, 0.9408], ["O", 0.3043, 0.9904, 0.9556], ["Al", 0.2135, 0.5063, 0.6014], ["O", 0.9234, 0.82, 0.9793], ["O", 0.9723, 0.3278, 0.9612], ["Ti", 0.154, 0.0707, 0.7263], ["O", 0.6264, 0.7828, 0.7472], ["O", 0.4995, 0.7958, 0.6368], ["O", 0.7266, 0.7324, 0.6621], ["O", 0.4093, 0.1883, 0.7916], ["O", 0.8802, 0.5477, 0.5947], ["O", 0.1116, 0.0464, 0.6668], ["O", 0.1688, 0.4928, 0.6578], ["O", 0.0152, 0.1483, 0.5795], ["O", 0.4686, 0.1644, 0.715], ["Ti", 0.0975, 0.6092, 0.6967], ["O", 0.7543, 0.5702, 0.7449], ["Ti", 0.4236, 0.221, 0.6012], ["Al", 0.6274, 0.5261, 0.7124], ["O", 0.8284, 0.0304, 0.9477], ["O", 0.3501, 0.348, 0.8708], ["Ti", 0.0718, 0.855, 0.8661], ["O", 0.2816, 0.9824, 0.7501], ["O", 0.1641, 0.2524, 0.8106], ["O", 0.4871, 0.9464, 0.7036], ["O", 0.8677, 0.3857, 0.8062], ["O", 0.51, 0.5224, 0.9201], ["Al", 0.3797, 0.8382, 0.5294], ["Al", 0.9008, 0.0962, 0.5464], ["O", 0.4102, 0.0825, 0.8631], ["O", 0.2652, 0.8696, 0.6622], ["O", 0.1197, 0.6358, 0.9847], ["O", 0.2193, 0.2172, 0.7191], ["Al", 0.6853, 0.3301, 0.6458], ["O", 0.7859, 0.7618, 0.5858], ["O", 0.151, 0.6221, 0.569], ["Ti", 0.3951, 0.4143, 0.9217], ["Ti", 0.0968, 0.868, 0.6519], ["Ti", 0.4164, 0.3273, 0.742], ["O", 0.9809, 0.7282, 0.5357], ["O", 0.4816, 0.4643, 0.512], ["O", 0.203, 0.1395, 0.8837]]}, "structure_after_r2scan": {"lattice_angstrom": [[11.229, 0.0, 0.0], [0.0, 11.229, 0.0], [0.0, 0.0, 30.844]], "sites_fractional": [["Ge", 0.0179, 0.0173, 0.4555], ["Ge", 0.216, 0.2321, 0.4466], ["Ge", 0.0126, 0.5127, 0.4541], ["Ge", 0.2206, 0.7334, 0.4528], ["Ge", 0.5135, 0.0034, 0.4501], ["Ge", 0.7344, 0.1999, 0.464], ["Ge", 0.5248, 0.5145, 0.4592], ["Ge", 0.7179, 0.7326, 0.4475], ["Ge", 0.3697, 0.1199, 0.4094], ["Ge", 0.3741, 0.6179, 0.4136], ["Ge", 0.8681, 0.114, 0.4098], ["Ge", 0.8706, 0.6205, 0.4095], ["Si", 0.112, 0.3741, 0.4054], ["Si", 0.1223, 0.8771, 0.4089], ["Si", 0.6346, 0.3655, 0.4177], ["Si", 0.621, 0.8751, 0.4031], ["Si", 0.2484, 0.9969, 0.3639], ["Si", 0.2468, 0.4969, 0.3653], ["Si", 0.7491, 0.9952, 0.3622], ["Si", 0.7465, 0.4918, 0.3663], ["Ge", 0.9908, 0.246, 0.3632], ["Ge", 0.9966, 0.7505, 0.3645], ["Ge", 0.5025, 0.2522, 0.3673], ["Ge", 0.4932, 0.7454, 0.3637], ["Ge", 0.1264, 0.1236, 0.3186], ["Ge", 0.3736, 0.3764, 0.3186], ["Ge", 0.1264, 0.6236, 0.3186], ["Ge", 0.3736, 0.8764, 0.3186], ["Ge", 0.6264, 0.1236, 0.3186], ["Ge", 0.8736, 0.3764, 0.3186], ["Ge", 0.6264, 0.6236, 0.3186], ["Ge", 0.8736, 0.8764, 0.3186], ["Ge", 0.0014, 0.9986, 0.272], ["Ge", 0.2486, 0.2514, 0.272], ["Ge", 0.0014, 0.4986, 0.272], ["Ge", 0.2486, 0.7514, 0.272], ["Ge", 0.5014, 0.9986, 0.272], ["Ge", 0.7486, 0.2514, 0.272], ["Ge", 0.5014, 0.4986, 0.272], ["Ge", 0.7486, 0.7514, 0.272], ["Ge", 0.3736, 0.1236, 0.2265], ["Ge", 0.3736, 0.6236, 0.2265], ["Ge", 0.8736, 0.1236, 0.2265], ["Ge", 0.8736, 0.6236, 0.2265], ["Si", 0.1264, 0.3764, 0.2265], ["Si", 0.1264, 0.8764, 0.2265], ["Si", 0.6264, 0.3764, 0.2265], ["Si", 0.6264, 0.8764, 0.2265], ["Si", 0.2486, 0.9986, 0.182], ["Si", 0.2486, 0.4986, 0.182], ["Si", 0.7486, 0.9986, 0.182], ["Si", 0.7486, 0.4986, 0.182], ["Ge", 0.0014, 0.2514, 0.182], ["Ge", 0.0014, 0.7514, 0.182], ["Ge", 0.5014, 0.2514, 0.182], ["Ge", 0.5014, 0.7514, 0.182], ["Ge", 0.1264, 0.1236, 0.1365], ["Ge", 0.3736, 0.3764, 0.1365], ["Ge", 0.1264, 0.6236, 0.1365], ["Ge", 0.3736, 0.8764, 0.1365], ["Ge", 0.6264, 0.1236, 0.1365], ["Ge", 0.8736, 0.3764, 0.1365], ["Ge", 0.6264, 0.6236, 0.1365], ["Ge", 0.8736, 0.8764, 0.1365], ["Ge", 0.0015, 0.9983, 0.0896], ["Ge", 0.2556, 0.2512, 0.0901], ["Ge", 0.0034, 0.4927, 0.092], ["Ge", 0.2551, 0.7536, 0.0886], ["Ge", 0.5058, 0.9947, 0.088], ["Ge", 0.7511, 0.2516, 0.0905], ["Ge", 0.4966, 0.5023, 0.088], ["Ge", 0.7516, 0.7509, 0.0882], ["Ge", 0.375, 0.1198, 0.0436], ["Ge", 0.375, 0.6308, 0.0379], ["Ge", 0.8795, 0.1306, 0.0443], ["Ge", 0.8747, 0.6089, 0.0463], ["Si", 0.1389, 0.3858, 0.0469], ["Si", 0.1363, 0.8852, 0.0443], ["Si", 0.6272, 0.3756, 0.0457], ["Si", 0.6433, 0.8873, 0.0391], ["Si", 0.228, 0.0333, 0.997], ["Si", 0.2178, 0.5315, 0.9978], ["Si", 0.7424, 0.0426, 0.9948], ["Si", 0.7268, 0.5125, 0.001], ["Ge", 0.0277, 0.2486, 0.0048], ["Ge", 0.0176, 0.7342, 0.0115], ["Ge", 0.5215, 0.2327, 0.0017], ["Ge", 0.535, 0.7426, 0.9962], ["O", 0.0859, 0.4222, 0.735], ["O", 0.3528, 0.5843, 0.623], ["Al", 0.8753, 0.6749, 0.8793], ["Ti", 0.3851, 0.9153, 0.6293], ["Al", 0.9975, 0.5552, 0.5533], ["O", 0.4647, 0.0749, 0.6268], ["O", 0.6875, 0.4848, 0.6614], ["Al", 0.3698, 0.3529, 0.5237], ["O", 0.05, 0.2919, 0.6576], ["Al", 0.175, 0.355, 0.691], ["O", 0.0607, 0.9499, 0.9143], ["O", 0.0593, 0.7067, 0.6533], ["O", 0.6066, 0.5745, 0.5859], ["Ti", 0.8581, 0.8393, 0.5372], ["O", 0.2403, 0.8758, 0.862], ["O", 0.8879, 0.8295, 0.8875], ["O", 0.9352, 0.5049, 0.6774], ["O", 0.0859, 0.4913, 0.8202], ["Al", 0.3612, 0.5696, 0.6808], ["O", 0.2564, 0.2166, 0.6181], ["Al", 0.9228, 0.9064, 0.9352], ["O", 0.6285, 0.1733, 0.8648], ["Al", 0.3394, 0.7683, 0.8367], ["O", 0.8226, 0.9781, 0.5751], ["Al", 0.5308, 0.1309, 0.8216], ["O", 0.4561, 0.2876, 0.9538], ["O", 0.6647, 0.9519, 0.8916], ["O", 0.7485, 0.4558, 0.9508], ["O", 0.4194, 0.6935, 0.5422], ["O", 0.2661, 0.4645, 0.9552], ["Ti", 0.735, 0.6136, 0.616], ["Ti", 0.5606, 0.082, 0.6753], ["O", 0.2558, 0.6608, 0.7113], ["O", 0.8182, 0.2624, 0.8908], ["O", 0.5302, 0.9978, 0.789], ["O", 0.4272, 0.2205, 0.5451], ["O", 0.9192, 0.9009, 0.656], ["O", 0.8161, 0.3153, 0.6191], ["Al", 0.539, 0.8391, 0.7946], ["O", 0.5387, 0.3095, 0.6222], ["Al", 0.123, 0.7668, 0.5513], ["O", 0.4816, 0.8169, 0.8527], ["O", 0.2254, 0.8034, 0.5079], ["O", 0.1287, 0.1337, 0.9857], ["Ti", 0.8878, 0.0083, 0.783], ["O", 0.8375, 0.0627, 0.8384], ["O", 0.0623, 0.4265, 0.5852], ["Al", 0.4194, 0.0463, 0.7501], ["O", 0.3444, 0.9153, 0.5743], ["O", 0.9586, 0.4819, 0.5054], ["Ti", 0.7881, 0.8865, 0.6285], ["O", 0.6712, 0.2089, 0.6848], ["O", 0.8642, 0.8386, 0.7617], ["O", 0.9074, 0.5071, 0.8901], ["Ti", 0.762, 0.7195, 0.7785], ["Al", 0.933, 0.4935, 0.8337], ["O", 0.0979, 0.8731, 0.5916], ["O", 0.386, 0.7922, 0.7807], ["O", 0.5486, 0.4057, 0.7354], ["O", 0.0144, 0.8992, 0.8124], ["O", 0.1178, 0.1298, 0.4737], ["Ti", 0.6115, 0.8032, 0.8894], ["O", 0.7785, 0.0753, 0.7499], ["O", 0.2698, 0.3348, 0.4837], ["O", 0.1271, 0.6162, 0.4681], ["O", 0.8234, 0.3369, 0.7266], ["O", 0.6458, 0.2366, 0.7903], ["Al", 0.2526, 0.8019, 0.7465], ["O", 0.6633, 0.4366, 0.861], ["O", 0.8156, 0.1936, 0.5128], ["Al", 0.0213, 0.7859, 0.767], ["O", 0.1619, 0.7313, 0.7917], ["O", 0.7181, 0.6649, 0.8975], ["Ti", 0.8963, 0.4731, 0.7328], ["Ti", 0.288, 0.2177, 0.8412], ["O", 0.6399, 0.6221, 0.9904], ["Al", 0.6522, 0.525, 0.9079], ["Al", 0.1579, 0.6237, 0.8354], ["Ti", 0.731, 0.3117, 0.8383], ["O", 0.6691, 0.9577, 0.661], ["O", 0.6229, 0.6303, 0.4742], ["O", 0.0155, 0.0814, 0.7577], ["Al", 0.7255, 0.2196, 0.74], ["O", 0.9881, 0.6374, 0.743], ["O", 0.3367, 0.4082, 0.6933], ["Ti", 0.2926, 0.0111, 0.8943], ["O", 0.0504, 0.6906, 0.8704], ["Al", 0.8734, 0.3803, 0.9235], ["Ti", 0.103, 0.1673, 0.6242], ["Ti", 0.5793, 0.798, 0.6863], ["Ti", 0.7534, 0.0894, 0.8865], ["O", 0.8635, 0.6348, 0.8215], ["Al", 0.16, 0.3889, 0.7848], ["O", 0.2995, 0.6295, 0.8538], ["O", 0.5065, 0.6283, 0.6964], ["O", 0.6114, 0.1052, 0.4762], ["O", 0.6764, 0.784, 0.8221], ["O", 0.4522, 0.9057, 0.4877], ["Ti", 0.9443, 0.4045, 0.6269], ["O", 0.6377, 0.1348, 0.9803], ["O", 0.3135, 0.41, 0.7772], ["O", 0.1059, 0.852, 0.7241], ["O", 0.3235, 0.4277, 0.5709], ["O", 0.7623, 0.8183, 0.4934], ["O", 0.9553, 0.9768, 0.5083], ["Ti", 0.4479, 0.5656, 0.5715], ["O", 0.5326, 0.7876, 0.9408], ["O", 0.3008, 0.9893, 0.9545], ["Al", 0.2084, 0.5054, 0.601], ["O", 0.9194, 0.8024, 0.9752], ["O", 0.9716, 0.3272, 0.9605], ["Ti", 0.1463, 0.0668, 0.725], ["O", 0.6196, 0.7832, 0.7464], ["O", 0.4905, 0.7973, 0.6361], ["O", 0.7185, 0.7338, 0.6609], ["O", 0.4019, 0.1883, 0.7909], ["O", 0.8747, 0.5475, 0.5939], ["O", 0.101, 0.0461, 0.6655], ["O", 0.1635, 0.4919, 0.6575], ["O", 0.0087, 0.1496, 0.579], ["O", 0.4596, 0.1656, 0.7143], ["Ti", 0.094, 0.6105, 0.6956], ["O", 0.7483, 0.5719, 0.7438], ["Ti", 0.4158, 0.2248, 0.6014], ["Al", 0.6215, 0.5275, 0.7117], ["O", 0.8197, 0.0238, 0.9487], ["O", 0.3446, 0.3433, 0.8709], ["Ti", 0.0639, 0.8575, 0.8662], ["O", 0.2762, 0.9804, 0.7489], ["O", 0.1582, 0.2527, 0.8109], ["O", 0.4842, 0.9483, 0.7036], ["O", 0.8594, 0.3799, 0.808], ["O", 0.5036, 0.5186, 0.9212], ["Al", 0.3742, 0.8375, 0.5275], ["Al", 0.8978, 0.0948, 0.5445], ["O", 0.4092, 0.082, 0.8619], ["O", 0.2576, 0.8754, 0.6599], ["O", 0.1187, 0.6305, 0.9846], ["O", 0.2094, 0.214, 0.7177], ["Al", 0.679, 0.3312, 0.6461], ["O", 0.781, 0.7613, 0.5847], ["O", 0.1456, 0.6208, 0.5686], ["Ti", 0.3911, 0.4083, 0.9226], ["Ti", 0.0892, 0.8689, 0.6497], ["Ti", 0.4105, 0.3285, 0.7417], ["O", 0.9758, 0.7248, 0.5342], ["O", 0.4767, 0.4657, 0.5122], ["O", 0.199, 0.1294, 0.8821]]}, "definitions": "The barrier for holes is the channel's valence edge less the insulator's, and that for electrons is the insulator's conduction edge less the channel's. By our own rule, the glass's valence edge passes over one filled level for every 20 anions, which in oxides usually puts it 0.2 to 0.7 eV under the highest, and with nitrogen can put it further. Its conduction edge passes over up to as many empty levels that are spread over fewer than ten atoms.", "run_times": ["r²SCAN and HSE06 on the channel's crystal in our DFT code (8 atoms): 227 s on 16 vCPUs (AMD EPYC).", "melt, quench and vibrations of the glass with PET-MAD, 6 runs (110 atoms): 818 to 1,363 s each on 4 vCPUs (Intel Xeon).", "r²SCAN relaxation of the glass in our DFT code, 6 runs (110 atoms): 114 to 442 s each on 16 vCPUs (AMD EPYC, Intel Xeon).", "levels of the glass in our DFT code, once with HSE06 and twice with dielectric-dependent PBE0, 6 runs (110 atoms): 258 to 387 s each on 16 vCPUs (AMD EPYC, Intel Xeon).", "melt and quench of the insulator on the channel with PET-MAD, 10 runs (236 atoms): 584 to 3,032 s each on 16 vCPUs (AMD EPYC, Intel Xeon).", "r²SCAN relaxation of the stack in our DFT code, 10 runs (236 atoms): 158 to 423 s each on 16 vCPUs (AMD EPYC, Intel Xeon)."]}